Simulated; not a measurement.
{"formula": "PbInCl3", "space_group": "R-3", "property": "orbital make-up of the electronic states", "method": {"name": "r²SCAN+rVV10, with Löwdin's projections of the states", "program": "our DFT code", "known_error": "In our tests on 61 crystals, our DFT code and VASP agreed within 0.05 eV on a centre and 1 point on a share nine times in ten, but another choice of orbitals often changes a share by 10 to 60% of itself, and typically moves a centre by 0.1 eV, or by 0.3 for an early metal's d and 0.7 for a metal's p."}, "notes": ["Our DFT code projects the states on free atoms' orbitals, made orthogonal by Löwdin's method, and our own script averages over energy, so counts and shares are approximate.", "A shell's centre is the mean energy of the middle 80% of its filled states, over all its element's atoms, and its marks are the means around their 10% and 90% points. Its count includes its share of the bonds, so a formally empty shell has one too.", "Energies are from the valence-band top, and states are counted down to −17 eV. A shell may have gaps between its marks, so its centre is a mean and needn't be a level. Weight in a distant band can pull a mark far out, and the centre too.", "The shares of the highest filled and the lowest empty state are means over any states that are degenerate with them. Those within 0.3 eV can differ, since a flatter band nearby can outweigh that state.", "The rest of the states lies in shells that aren't named, such as most elements' outer s, or in no orbital, as between the atoms.", "These states are calculated without spin–orbit coupling, which would split In 5p and Pb 6p.", "The remaining notes are on the crystal's structure and ground state.", "Without spin–orbit coupling, the gap in r²SCAN+rVV10 of a halide of Tl or Pb is typically about 10% too narrow.", "With spin–orbit coupling a gap in r²SCAN+rVV10 is usually too narrow, so it needn't be nearer the real one than the gap without."], "caution": "The crystal's structure or ground state is in some doubt; see the notes after the results.", "structure": {"cell": {"a": 7.922, "c": 16.548}, "sites": [["Pb", "6c", 0, 0, 0.146], ["In", "6c", 0, 0, 0.3926], ["Cl", "18f", 0.0528, 0.4185, 0.4088]], "relaxed_in": "r²SCAN+rVV10", "starting_structure": "a calculated one from the Alexandria database"}, "values": {"filled_shells": {"Pb 6s": {"electrons_per_atom": 2.0, "centre_eV": -7.09, "lower_mark_eV": -8.7, "upper_mark_eV": -1.7}, "Pb 6p": {"electrons_per_atom": 1.2, "centre_eV": null, "lower_mark_eV": null, "upper_mark_eV": -2.5}, "In 5s": {"electrons_per_atom": 1.8, "centre_eV": -2.27, "lower_mark_eV": -5.0, "upper_mark_eV": -0.1}, "In 5p": {"electrons_per_atom": 0.9, "centre_eV": null, "lower_mark_eV": null, "upper_mark_eV": -1.5}, "Cl 3p": {"electrons_per_atom": 5.4, "centre_eV": -2.93, "lower_mark_eV": -4.5, "upper_mark_eV": -1.6}}, "shares_within_0.3_eV_of_the_valence_band_top_percent": {"In 5s": 60, "Cl 3p": 34, "Pb 6p": 2, "the rest": 2}, "shares_within_0.3_eV_of_the_conduction_band_bottom_percent": {"Pb 6p": 60, "In 5p": 18, "Cl 3p": 9, "In 5s": 1, "Pb 6s": 1, "the rest": 11}, "shares_of_the_highest_filled_state_percent": {"In 5s": 60, "Cl 3p": 35, "Pb 6p": 3, "the rest": 2}, "shares_of_the_lowest_empty_state_percent": {"Pb 6p": 75, "Cl 3p": 10, "In 5s": 4, "Pb 6s": 1, "the rest": 9}}, "ground_state": {"method": "r²SCAN+rVV10", "program": "our DFT code", "energy_above_hull_meV_per_atom": 62, "magnetic_order": "none"}, "notes_on_the_results": {"notes": ["Part of Pb 6p lies far down, among the s bands, which pull its lower mark down to −15.2 eV, and can pull its centre too, which comes out at −5.12 eV, so neither is given as a value.", "Part of In 5p lies far down, among the s bands, which pull its lower mark down to −15.3 eV, and can pull its centre too, which comes out at −5.10 eV, so neither is given as a value.", "The remaining notes are on the crystal's structure and ground state.", "The crystal's relaxation moved far from the starting structure.", "Another structure of this formula, one from the Materials Project in space group Cmcm, lies 14 meV per atom below the crystal."]}, "run_times": {"this_property": ["Our DFT code, r²SCAN+rVV10 single point with density of states (10 atoms, 4×4×4 k-mesh, 9×9×9 k-mesh for the density of states): 25 s on 16 vCPUs (Intel Xeon)."]}}